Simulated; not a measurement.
{"formula": "SrIrO4", "space_group": "C2/c", "property": "relaxed structure and formation energy", "method": {"name": "r²SCAN", "program": "our DFT code", "known_error": "On oxides and halides in our tests, it missed measured formation enthalpies by 0.07 eV per atom and volumes by 1% on average. Its competing phases and elements may have used one too. Put on one zero, their energies agreed within 0.13 meV per atom in nine of ten, but about one magnetic run in fifty ended in another state."}, "notes": ["A learned potential took the relaxation's first steps, and DFT finished it. No distortion of lower symmetry was looked for, except any that an order of spins or orbitals brings, so the crystal may be unstable against one.", "The values with spin–orbit coupling rest on a further run, with no atom moved and the spins started along c. All the others leave it out. In our tests on six compounds, our DFT code and VASP differed by 0.01 eV per atom on average in the coupling's effect on the formation energy.", "The hull is built from a list of measured and predicted phases of these elements, in the same method. Most of those were relaxed by a learned potential and then loosely by DFT, which in a few left the potential's cell as it was.", "In our tests the cohesive energies of 22 transition metals missed by 0.4 eV per atom on average, and a compound carries its elements' errors in proportion.", "A label such as O1 counts that element's sites, in the structure's order.", "The formation energy is relative to fcc Sr (ferromagnetic in r²SCAN, unlike the real metal; the moments lower that metal by about 8 meV per Sr atom), fcc Ir and O₂ molecules.", "The magnetic orders were compared without spin–orbit coupling, which is strong on Ir, and can change which is lowest.", "r²SCAN can choose the wrong magnetic order, or give one to a crystal that really has none."], "caution": "Some of these results are doubtful; see the notes after them.", "values": {"formation_energy_eV_per_atom": -1.615, "energy_above_hull_meV_per_atom": 22, "cohesive_energy_eV_per_atom": 5.0, "band_gap_eV": 0.75, "gap_is_direct": true, "least_direct_gap_eV": 0.75, "density_g_per_cm3": 6.32, "volume_Å3_per_atom": 15.05, "magnetic_order": "antiferromagnetic", "kind_of_order_is_decided_in_this_method": true, "net_moment_μB_per_formula_unit": 0.0, "formation_energy_with_spin_orbit_eV_per_atom": -1.629, "band_gap_with_spin_orbit_eV": 0.71, "dimensions_of_bonding": 3, "is_polar": false, "nearest_neighbours_Å": {"Ir–O": 1.85, "Sr–O": 2.47}, "neighbours": {"Sr": "6 O (2 at 2.47, 2 at 2.57 and 2 at 2.58 Å) [2 more O at 3.34 Å]", "Ir": "6 O (2 at 1.85, 2 at 1.94 and 2 at 2.00 Å) [IrO₆ octahedron, angles 77 to 102°]", "O1": "2 Ir at 1.94 and 2.00 Å (103° apart) and 1 Sr at 2.47 Å", "O2": "1 Ir at 1.85 Å and 2 Sr at 2.57 and 2.58 Å"}, "shortest_distances_of_other_pairs_Å": {"Ir–Ir": 3.09, "Sr–Ir": 3.49}, "lowest_mixture_of_other_formulas": [{"formula": "Sr4Ir6O19", "space_group": "I23", "share_of_atoms": 0.483, "formation_energy_eV_per_atom": -1.56, "structure_is_from": "Alexandria"}, {"formula": "Sr3Ir2O9", "space_group": "Cm", "share_of_atoms": 0.467, "formation_energy_eV_per_atom": -1.89, "structure_is_from": "our own calculations"}, {"formula": "O2", "space_group": "C2/m", "share_of_atoms": 0.05, "formation_energy_eV_per_atom": -0.028, "structure_is_from": "the Materials Project"}], "energy_above_that_mixture_meV_per_atom": 22}, "structure": {"cell": {"a": 5.438, "b": 13.1, "c": 5.071, "beta": 91.57}, "sites": [["Sr", "4e", 0, 0.1659, 0.25], ["Ir", "4e", 0, 0.4326, 0.25], ["O", "8f", 0.1864, 0.4551, 0.5762], ["O", "8f", 0.2239, 0.3346, 0.1533]], "relaxed_in": "r²SCAN", "before_relaxation": {"source": "a calculated one from the Alexandria database", "space_group": "C2/c", "cell": {"a": 5.443, "b": 13.171, "c": 5.169, "beta": 90.54}, "sites": [["Sr", "4e", 0, 0.1667, 0.25], ["Ir", "4e", 0, 0.4323, 0.25], ["O", "8f", 0.1841, 0.4558, 0.5702], ["O", "8f", 0.2302, 0.3326, 0.1562]]}}, "notes_on_the_results": {"notes": ["Through its 6 O, Sr shares edges with 2 Sr and 1 Ir, and corners with 6 Ir. Through its 6 O, Ir shares edges with 1 Sr and 2 Ir, and corners with 6 Sr.", "Another structure of this formula, one built by analogy with a form of SrUO₄, in space group Pbcm, lies 9 meV per atom below the crystal. That structure has a formation energy of −1.624 eV per atom and 12.6 Å³ per atom, and is listed with 24 atoms in its primitive cell. On its own mesh of k-points, that structure's gap is 0.1 eV in r²SCAN (a full calculation may find another magnetic order, and a gap that differs by about 1 eV).", "The relaxed crystal is itself among the listed phases, one from Alexandria.", "The band gap is direct, at Γ.", "Without a U, the gap in r²SCAN of a compound with moments on an open d shell can be several times too narrow."]}, "run_times": {"relaxation_and_ground_state": ["The learned potential PET-MAD, first guess at the structure, which DFT may not use (12 atoms): 11 s on 4 vCPUs (AMD EPYC).", "Our DFT code, r²SCAN single point, 6 runs (12 atoms): from 8 s (108 k-points, light settings) to 18 s (108 k-points, spin-polarised, light settings) on 4 vCPUs (AMD EPYC), summing to 77 s.", "Our DFT code, r²SCAN single point, 13 runs (spin-polarised): from 7 s (24 atoms, 60 k-points, light settings) to 18 s (12 atoms, 200 k-points) on 16 vCPUs, summing to 2.3 min.", "Our DFT code, r²SCAN relaxation, 4 runs (12 atoms): from 10 s (200 k-points, 4 steps) to 25 s (216 k-points, spin-polarised, 11 steps) on 16 vCPUs (AMD EPYC), summing to 66 s.", "Our DFT code, r²SCAN single point with band energies, 2 runs (12 atoms, 200 k-points, spin-polarised): 14 s (bands at 5 k-points) and 36 s (bands at 211 k-points) on 16 vCPUs (AMD EPYC).", "Our DFT code, r²SCAN single point with band energies (12 atoms, 64 k-points, bands at 11 k-points, spin-polarised): 28 s on 4 vCPUs (AMD EPYC).", "Our DFT code, r²SCAN+SOC single point with band energies (12 atoms, 64 k-points, bands at 11 k-points): 61 s on 16 vCPUs (AMD EPYC).", "Together these used 92 vCPU-minutes."]}}